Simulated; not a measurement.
{"formula": "Mg2CrPt9", "space_group": "P4/mmm", "property": "altermagnetism and spin splitting", "method": {"name": "r²SCAN", "program": "dft", "known_error": "Its classing of a given order agreed with a second analysis for all 137 antiferromagnets in our tests, so it is as sure as the calculated order and structure."}, "notes": ["These values belong to the calculated collinear order, which may well not be the real one, and another order would have others.", "In the calculated order, spins are opposed in half of the Cr–Cr pairs at 3.93 Å and in all at 5.55 Å. The real crystal's pattern can be another.", "The values leave out spin–orbit coupling.", "The remaining notes are on the crystal's structure and ground state.", "r²SCAN can give a metal moments that are too large, or that the real one lacks, and can choose the wrong order."], "caution": "The crystal's structure or ground state is in some doubt; see the notes after the results.", "values": {"is_altermagnet": false, "largest_spin_moment_within_a_sphere_μB": 3.05}, "structure": {"cell": {"a": 3.925, "c": 11.714}, "sites": [["Mg", "2g", 0, 0, 0.3341], ["Cr", "1a", 0, 0, 0], ["Pt", "1c", 0.5, 0.5, 0], ["Pt", "2e", 0, 0.5, 0.5], ["Pt", "2h", 0.5, 0.5, 0.3321], ["Pt", "4i", 0, 0.5, 0.1631]], "relaxed_in": "r²SCAN", "starting_structure": "a calculated one from the Alexandria database"}, "ground_state": {"method": "r²SCAN", "program": "dft", "energy_above_hull_meV_per_atom": 0, "magnetic_order": "antiferromagnetic"}, "notes_on_the_results": {"notes": ["It isn't an altermagnet, since a translation takes one spin's atoms to the other's, which makes the two spins' bands the same at every k-point. None of the orders that were searched is one.", "The remaining notes are on the crystal's structure and ground state.", "A non-collinear magnetic order, of which none was calculated, is likely to be lower."]}}